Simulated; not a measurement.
{"formula": "CHKN2", "space_group": "P2_12_12_1", "property": "Raman spectrum", "method": {"name": "harmonic modes at Γ, from force constants by displacements in r²SCAN+rVV10, and Born charges and Raman tensors by perturbation theory in r²SCAN, with Placzek's formula for a powder's areas at 532 nm and 300 K, off resonance", "program": "The DFT code, with our own scripts for the modes, their symmetries and their areas", "known_error": "In our tests on 40 insulators, half of 110 measured Raman lines were met within 1.4%, and nine in ten within 7%; the line of largest area was the one that is measured strongest in 8 of 10 crystals (whose spectra we took from memory), and no efficiency was set against a measured one."}, "notes": ["Strongest means of largest area. Widths aren't calculated, and a narrow line may stand taller.", "Only a few kinds of bond are examined in naming a mode's motion, so it may also stretch others.", "Polar modes are given at their transverse frequencies, with only the Raman area that is scattered within about 15 cm⁻¹ of those. Their longitudinal and oblique waves scatter at other frequencies, and are left out of the lines, the total and the shares.", "Stability away from Γ wasn't calculated.", "The remaining notes are on the crystal's structure and ground state.", "The gap in r²SCAN+rVV10 is typically 20 to 30% too narrow, by our tests."], "caution": "Some of these results are doubtful; see the notes after them.", "values": {"lines_allowed_by_symmetry": 117, "strongest_line_cm-1": 78, "strongest_line_percent_of_area": 14, "strongest_line_efficiency_1e-9_per_cm_per_sr": 160, "total_efficiency_1e-9_per_cm_per_sr": 1100, "lines": [{"frequency_cm-1": 24, "symmetry": "A", "area_percent_of_strongest": null, "kinetic_energy_and_motion": "N 52%, K 38%"}, {"frequency_cm-1": 33, "symmetry": "A", "area_percent_of_strongest": null, "kinetic_energy_and_motion": "N 49%, K 41%"}, {"frequency_cm-1": 64, "symmetry": "A", "area_percent_of_strongest": 3, "kinetic_energy_and_motion": "N 47%, K 33%, C 18%; shifts CHN₂ groups"}, {"frequency_cm-1": 65, "symmetry": "A", "area_percent_of_strongest": 5, "kinetic_energy_and_motion": "N 48%, K 30%, C 21%; shifts CHN₂ groups"}, {"frequency_cm-1": 73, "symmetry": "B2", "area_percent_of_strongest": 1, "kinetic_energy_and_motion": "N 42%, K 39%, C 17%; shifts CHN₂ groups"}, {"frequency_cm-1": 75, "symmetry": "B1", "area_percent_of_strongest": 3, "kinetic_energy_and_motion": "N 48%, K 33%, C 18%; shifts CHN₂ groups"}, {"frequency_cm-1": 78, "symmetry": "B3", "area_percent_of_strongest": 100, "kinetic_energy_and_motion": "N 69%, K 26%; turns CHN₂ groups"}, {"frequency_cm-1": 78, "symmetry": "B2", "area_percent_of_strongest": 3, "kinetic_energy_and_motion": "K 47%, N 37%"}, {"frequency_cm-1": 78, "symmetry": "B1", "area_percent_of_strongest": 2, "kinetic_energy_and_motion": "K 54%, N 31%"}, {"frequency_cm-1": 84, "symmetry": "B1", "area_percent_of_strongest": "<1", "kinetic_energy_and_motion": "K 64%, N 24%"}, {"frequency_cm-1": 85, "symmetry": "B2", "area_percent_of_strongest": "<1", "kinetic_energy_and_motion": "K 53%, N 32%"}, {"frequency_cm-1": 86, "symmetry": "A", "area_percent_of_strongest": 9, "kinetic_energy_and_motion": "K 46%, N 38%"}, {"frequency_cm-1": 86, "symmetry": "B3", "area_percent_of_strongest": 7, "kinetic_energy_and_motion": "N 49%, K 34%"}, {"frequency_cm-1": 87, "symmetry": "A", "area_percent_of_strongest": 2, "kinetic_energy_and_motion": "N 42%, K 41%"}, {"frequency_cm-1": 89, "symmetry": "B2", "area_percent_of_strongest": "<1", "kinetic_energy_and_motion": "K 48%, N 35%, C 15%"}, {"frequency_cm-1": 91, "symmetry": "B1", "area_percent_of_strongest": "<1", "kinetic_energy_and_motion": "N 42%, K 40%, C 16%; shifts CHN₂ groups"}, {"frequency_cm-1": 99, "symmetry": "A", "area_percent_of_strongest": 4, "kinetic_energy_and_motion": "K 78%, N 16%"}, {"frequency_cm-1": 101, "symmetry": "B3", "area_percent_of_strongest": "<1", "kinetic_energy_and_motion": "K 79%, N 15%"}, {"frequency_cm-1": 105, "symmetry": "B3", "area_percent_of_strongest": 2, "kinetic_energy_and_motion": "K 83%"}, {"frequency_cm-1": 115, "symmetry": "B1", "area_percent_of_strongest": "<1", "kinetic_energy_and_motion": "K 76%, N 21%"}, {"frequency_cm-1": 118, "symmetry": "B2", "area_percent_of_strongest": 2, "kinetic_energy_and_motion": "K 81%, N 16%"}, {"frequency_cm-1": 120, "symmetry": "B3", "area_percent_of_strongest": 11, "kinetic_energy_and_motion": "K 80%, N 18%"}, {"frequency_cm-1": 123, "symmetry": "A", "area_percent_of_strongest": 1, "kinetic_energy_and_motion": "K 85%"}, {"frequency_cm-1": 126, "symmetry": "B3", "area_percent_of_strongest": 4, "kinetic_energy_and_motion": "K 93%"}, {"frequency_cm-1": 130, "symmetry": "A", "area_percent_of_strongest": 18, "kinetic_energy_and_motion": "N 65%, K 20%; shifts CHN₂ groups"}, {"frequency_cm-1": 134, "symmetry": "B2", "area_percent_of_strongest": 3, "kinetic_energy_and_motion": "N 58%, K 39%"}, {"frequency_cm-1": 138, "symmetry": "B1", "area_percent_of_strongest": 8, "kinetic_energy_and_motion": "N 86%; turns CHN₂ groups"}, {"frequency_cm-1": 142, "symmetry": "B1", "area_percent_of_strongest": 2, "kinetic_energy_and_motion": "K 65%, N 31%"}, {"frequency_cm-1": 144, "symmetry": "B2", "area_percent_of_strongest": 5, "kinetic_energy_and_motion": "N 49%, K 48%"}, {"frequency_cm-1": 148, "symmetry": "B1", "area_percent_of_strongest": 1, "kinetic_energy_and_motion": "N 57%, K 34%"}, {"frequency_cm-1": 149, "symmetry": "B3", "area_percent_of_strongest": "<1", "kinetic_energy_and_motion": "N 67%, K 25%"}, {"frequency_cm-1": 152, "symmetry": "B2", "area_percent_of_strongest": "<1", "kinetic_energy_and_motion": "N 54%, K 34%"}, {"frequency_cm-1": 153, "symmetry": "B2", "area_percent_of_strongest": 1, "kinetic_energy_and_motion": "N 73%"}, {"frequency_cm-1": 154, "symmetry": "B3", "area_percent_of_strongest": "<1", "kinetic_energy_and_motion": "N 66%, C 20%; shifts CHN₂ groups"}, {"frequency_cm-1": 155, "symmetry": "A", "area_percent_of_strongest": 5, "kinetic_energy_and_motion": "N 58%, K 40%; turns CHN₂ groups"}, {"frequency_cm-1": 156, "symmetry": "B1", "area_percent_of_strongest": "<1", "kinetic_energy_and_motion": "N 58%, K 30%"}, {"frequency_cm-1": 157, "symmetry": "A", "area_percent_of_strongest": 3, "kinetic_energy_and_motion": "N 60%, K 34%"}, {"frequency_cm-1": 158, "symmetry": "B1", "area_percent_of_strongest": "<1", "kinetic_energy_and_motion": "N 46%, K 39%; shifts CHN₂ groups"}, {"frequency_cm-1": 160, "symmetry": "B2", "area_percent_of_strongest": "<1", "kinetic_energy_and_motion": "N 53%, K 35%"}, {"frequency_cm-1": 160, "symmetry": "B3", "area_percent_of_strongest": "<1", "kinetic_energy_and_motion": "N 72%, C 21%; shifts CHN₂ groups"}, {"frequency_cm-1": 172, "symmetry": "A", "area_percent_of_strongest": "<1", "kinetic_energy_and_motion": "N 55%, K 26%, C 18%; shifts CHN₂ groups"}, {"frequency_cm-1": 178, "symmetry": "B1", "area_percent_of_strongest": "<1", "kinetic_energy_and_motion": "K 48%, N 38%"}, {"frequency_cm-1": 179, "symmetry": "B2", "area_percent_of_strongest": 1, "kinetic_energy_and_motion": "K 49%, N 38%"}, {"frequency_cm-1": 179, "symmetry": "A", "area_percent_of_strongest": 3, "kinetic_energy_and_motion": "K 47%, N 36%, C 17%"}, {"frequency_cm-1": 180, "symmetry": "A", "area_percent_of_strongest": 2, "kinetic_energy_and_motion": "N 45%, K 37%, C 17%; shifts CHN₂ groups"}, {"frequency_cm-1": 180, "symmetry": "B2", "area_percent_of_strongest": 1, "kinetic_energy_and_motion": "K 49%, N 38%"}, {"frequency_cm-1": 181, "symmetry": "B3", "area_percent_of_strongest": "<1", "kinetic_energy_and_motion": "N 46%, K 39%"}, {"frequency_cm-1": 182, "symmetry": "B3", "area_percent_of_strongest": "<1", "kinetic_energy_and_motion": "K 47%, N 38%"}, {"frequency_cm-1": 183, "symmetry": "B1", "area_percent_of_strongest": 2, "kinetic_energy_and_motion": "K 49%, N 36%"}, {"frequency_cm-1": 194, "symmetry": "B3", "area_percent_of_strongest": "<1", "kinetic_energy_and_motion": "N 82%; turns CHN₂ groups"}, {"frequency_cm-1": 199, "symmetry": "B3", "area_percent_of_strongest": 2, "kinetic_energy_and_motion": "N 83%; turns CHN₂ groups"}, {"frequency_cm-1": 200, "symmetry": "B1", "area_percent_of_strongest": 3, "kinetic_energy_and_motion": "N 84%; turns CHN₂ groups"}, {"frequency_cm-1": 203, "symmetry": "B2", "area_percent_of_strongest": 1, "kinetic_energy_and_motion": "N 82%; turns CHN₂ groups"}, {"frequency_cm-1": 218, "symmetry": "B3", "area_percent_of_strongest": 7, "kinetic_energy_and_motion": "N 70%, C 23%; shifts CHN₂ groups"}, {"frequency_cm-1": 223, "symmetry": "A", "area_percent_of_strongest": 75, "kinetic_energy_and_motion": "N 88%; turns CHN₂ groups"}, {"frequency_cm-1": 224, "symmetry": "B3", "area_percent_of_strongest": "<1", "kinetic_energy_and_motion": "N 64%, C 26%; shifts CHN₂ groups"}, {"frequency_cm-1": 225, "symmetry": "B2", "area_percent_of_strongest": "<1", "kinetic_energy_and_motion": "N 71%, C 21%; shifts CHN₂ groups"}, {"frequency_cm-1": 227, "symmetry": "B1", "area_percent_of_strongest": "<1", "kinetic_energy_and_motion": "N 74%, C 19%; shifts CHN₂ groups"}, {"frequency_cm-1": 231, "symmetry": "B1", "area_percent_of_strongest": "<1", "kinetic_energy_and_motion": "N 87%; turns CHN₂ groups"}, {"frequency_cm-1": 234, "symmetry": "B2", "area_percent_of_strongest": "<1", "kinetic_energy_and_motion": "N 87%; turns CHN₂ groups"}, {"frequency_cm-1": 247, "symmetry": "A", "area_percent_of_strongest": 40, "kinetic_energy_and_motion": "N 92%; turns CHN₂ groups"}, {"frequency_cm-1": 584, "symmetry": "B1", "area_percent_of_strongest": "<1", "kinetic_energy_and_motion": "C 52%, H 26%, N 22%; bends CHN₂ groups"}, {"frequency_cm-1": 585, "symmetry": "A", "area_percent_of_strongest": 1, "kinetic_energy_and_motion": "C 54%, H 24%, N 22%; bends CHN₂ groups"}, {"frequency_cm-1": 588, "symmetry": "A", "area_percent_of_strongest": 2, "kinetic_energy_and_motion": "C 51%, H 27%, N 22%; bends CHN₂ groups"}, {"frequency_cm-1": 589, "symmetry": "B3", "area_percent_of_strongest": "<1", "kinetic_energy_and_motion": "C 57%, N 27%, H 16%; bends CHN₂ groups"}, {"frequency_cm-1": 590, "symmetry": "B2", "area_percent_of_strongest": "<1", "kinetic_energy_and_motion": "C 55%, H 23%, N 22%; bends CHN₂ groups"}, {"frequency_cm-1": 593, "symmetry": "B2", "area_percent_of_strongest": "<1", "kinetic_energy_and_motion": "C 57%, N 25%, H 18%; bends CHN₂ groups"}, {"frequency_cm-1": 594, "symmetry": "B1", "area_percent_of_strongest": "<1", "kinetic_energy_and_motion": "C 59%, N 25%, H 16%; bends CHN₂ groups"}, {"frequency_cm-1": 596, "symmetry": "B3", "area_percent_of_strongest": "<1", "kinetic_energy_and_motion": "C 58%, N 27%; bends CHN₂ groups"}, {"frequency_cm-1": 597, "symmetry": "A", "area_percent_of_strongest": 1, "kinetic_energy_and_motion": "C 59%, N 27%; bends CHN₂ groups"}, {"frequency_cm-1": 597, "symmetry": "B1", "area_percent_of_strongest": "<1", "kinetic_energy_and_motion": "C 59%, N 27%; bends CHN₂ groups"}, {"frequency_cm-1": 597, "symmetry": "B2", "area_percent_of_strongest": "<1", "kinetic_energy_and_motion": "C 60%, N 28%; bends CHN₂ groups"}, {"frequency_cm-1": 604, "symmetry": "A", "area_percent_of_strongest": 2, "kinetic_energy_and_motion": "C 59%, N 27%; bends CHN₂ groups"}, {"frequency_cm-1": 608, "symmetry": "B2", "area_percent_of_strongest": "<1", "kinetic_energy_and_motion": "C 60%, N 27%; bends CHN₂ groups"}, {"frequency_cm-1": 612, "symmetry": "B1", "area_percent_of_strongest": "<1", "kinetic_energy_and_motion": "C 60%, N 28%; bends CHN₂ groups"}, {"frequency_cm-1": 612, "symmetry": "B3", "area_percent_of_strongest": "<1", "kinetic_energy_and_motion": "C 61%, N 29%; bends CHN₂ groups"}, {"frequency_cm-1": 613, "symmetry": "B3", "area_percent_of_strongest": "<1", "kinetic_energy_and_motion": "C 60%, N 29%; bends CHN₂ groups"}, {"frequency_cm-1": 722, "symmetry": "A", "area_percent_of_strongest": 4, "kinetic_energy_and_motion": "H 72%, C 22%"}, {"frequency_cm-1": 723, "symmetry": "B1", "area_percent_of_strongest": "<1", "kinetic_energy_and_motion": "H 78%, C 17%; turns CHN₂ groups"}, {"frequency_cm-1": 724, "symmetry": "B2", "area_percent_of_strongest": "<1", "kinetic_energy_and_motion": "H 80%, C 16%; turns CHN₂ groups"}, {"frequency_cm-1": 730, "symmetry": "A", "area_percent_of_strongest": 2, "kinetic_energy_and_motion": "H 75%, C 19%; turns CHN₂ groups"}, {"frequency_cm-1": 732, "symmetry": "B1", "area_percent_of_strongest": "<1", "kinetic_energy_and_motion": "H 77%, C 18%; turns CHN₂ groups"}, {"frequency_cm-1": 733, "symmetry": "B3", "area_percent_of_strongest": "<1", "kinetic_energy_and_motion": "H 84%; turns CHN₂ groups"}, {"frequency_cm-1": 737, "symmetry": "B2", "area_percent_of_strongest": "<1", "kinetic_energy_and_motion": "H 78%, C 17%; turns CHN₂ groups"}, {"frequency_cm-1": 738, "symmetry": "B3", "area_percent_of_strongest": "<1", "kinetic_energy_and_motion": "H 86%; turns CHN₂ groups"}, {"frequency_cm-1": 1076, "symmetry": "A", "area_percent_of_strongest": 16, "kinetic_energy_and_motion": "H 77%; bends CHN₂ groups"}, {"frequency_cm-1": 1077, "symmetry": "B2", "area_percent_of_strongest": "<1", "kinetic_energy_and_motion": "H 77%; bends CHN₂ groups"}, {"frequency_cm-1": 1096, "symmetry": "B1", "area_percent_of_strongest": "<1", "kinetic_energy_and_motion": "H 79%; bends CHN₂ groups"}, {"frequency_cm-1": 1103, "symmetry": "A", "area_percent_of_strongest": 25, "kinetic_energy_and_motion": "H 79%; bends CHN₂ groups"}, {"frequency_cm-1": 1111, "symmetry": "B3", "area_percent_of_strongest": "<1", "kinetic_energy_and_motion": "H 80%; bends CHN₂ groups"}, {"frequency_cm-1": 1120, "symmetry": "B1", "area_percent_of_strongest": 1, "kinetic_energy_and_motion": "H 80%; bends CHN₂ groups"}, {"frequency_cm-1": 1133, "symmetry": "B3", "area_percent_of_strongest": "<1", "kinetic_energy_and_motion": "H 80%; bends CHN₂ groups"}, {"frequency_cm-1": 1133, "symmetry": "B2", "area_percent_of_strongest": 2, "kinetic_energy_and_motion": "H 81%; bends CHN₂ groups"}, {"frequency_cm-1": 1230, "symmetry": "B3", "area_percent_of_strongest": "<1", "kinetic_energy_and_motion": "N 94%; stretches C–N"}, {"frequency_cm-1": 1231, "symmetry": "B3", "area_percent_of_strongest": "<1", "kinetic_energy_and_motion": "N 95%; stretches C–N"}, {"frequency_cm-1": 1232, "symmetry": "B2", "area_percent_of_strongest": 1, "kinetic_energy_and_motion": "N 95%; stretches C–N"}, {"frequency_cm-1": 1233, "symmetry": "B1", "area_percent_of_strongest": 2, "kinetic_energy_and_motion": "N 95%; stretches C–N"}, {"frequency_cm-1": 1242, "symmetry": "A", "area_percent_of_strongest": 31, "kinetic_energy_and_motion": "N 93%; stretches C–N"}, {"frequency_cm-1": 1242, "symmetry": "A", "area_percent_of_strongest": 17, "kinetic_energy_and_motion": "N 94%; stretches C–N"}, {"frequency_cm-1": 1243, "symmetry": "B2", "area_percent_of_strongest": "<1", "kinetic_energy_and_motion": "N 94%; stretches C–N"}, {"frequency_cm-1": 1243, "symmetry": "B1", "area_percent_of_strongest": "<1", "kinetic_energy_and_motion": "N 93%; stretches C–N"}, {"frequency_cm-1": 2123, "symmetry": "A", "area_percent_of_strongest": 26, "kinetic_energy_and_motion": "C 68%, N 31%; stretches C–N"}, {"frequency_cm-1": 2126, "symmetry": "A", "area_percent_of_strongest": 21, "kinetic_energy_and_motion": "C 68%, N 31%; stretches C–N"}, {"frequency_cm-1": 2134, "symmetry": "B2", "area_percent_of_strongest": "<1", "kinetic_energy_and_motion": "C 68%, N 31%; stretches C–N"}, {"frequency_cm-1": 2138, "symmetry": "B1", "area_percent_of_strongest": "<1", "kinetic_energy_and_motion": "C 68%, N 31%; stretches C–N"}, {"frequency_cm-1": 2148, "symmetry": "B3", "area_percent_of_strongest": "<1", "kinetic_energy_and_motion": "C 68%, N 31%; stretches C–N"}, {"frequency_cm-1": 2162, "symmetry": "B3", "area_percent_of_strongest": "<1", "kinetic_energy_and_motion": "C 68%, N 31%; stretches C–N"}, {"frequency_cm-1": 2176, "symmetry": "B1", "area_percent_of_strongest": 1, "kinetic_energy_and_motion": "C 68%, N 31%; stretches C–N"}, {"frequency_cm-1": 2181, "symmetry": "B2", "area_percent_of_strongest": 2, "kinetic_energy_and_motion": "C 68%, N 31%; stretches C–N"}, {"frequency_cm-1": 3265, "symmetry": "A", "area_percent_of_strongest": 95, "kinetic_energy_and_motion": "H 93%; stretches N–H"}, {"frequency_cm-1": 3265, "symmetry": "B1", "area_percent_of_strongest": "<1", "kinetic_energy_and_motion": "H 93%; stretches N–H"}, {"frequency_cm-1": 3274, "symmetry": "A", "area_percent_of_strongest": 89, "kinetic_energy_and_motion": "H 93%; stretches N–H"}, {"frequency_cm-1": 3274, "symmetry": "B2", "area_percent_of_strongest": "<1", "kinetic_energy_and_motion": "H 93%; stretches N–H"}, {"frequency_cm-1": 3296, "symmetry": "B2", "area_percent_of_strongest": "<1", "kinetic_energy_and_motion": "H 93%; stretches N–H"}, {"frequency_cm-1": 3301, "symmetry": "B3", "area_percent_of_strongest": 6, "kinetic_energy_and_motion": "H 93%; stretches N–H"}, {"frequency_cm-1": 3304, "symmetry": "B1", "area_percent_of_strongest": "<1", "kinetic_energy_and_motion": "H 93%; stretches N–H"}, {"frequency_cm-1": 3309, "symmetry": "B3", "area_percent_of_strongest": 7, "kinetic_energy_and_motion": "H 93%; stretches N–H"}], "optical_modes_by_where_symmetry_allows_them": {"Raman": "30A", "Raman and infrared": "29B1 + 29B2 + 29B3"}, "mean_electronic_permittivity": 2.54}, "structure": {"cell": {"a": 7.059, "b": 8.863, "c": 8.89}, "sites": [["K", "4a", 0.0087, 0.2463, 0.1452], ["K", "4a", 0.2384, 0.106, 0.5094], ["C", "4a", 0.0185, 0.2548, 0.8097], ["C", "4a", 0.2291, 0.4413, 0.4951], ["N", "4a", 0.114, 0.4335, 0.3972], ["N", "4a", 0.1152, 0.8499, 0.703], ["N", "4a", 0.1324, 0.1574, 0.8301], ["N", "4a", 0.1371, 0.5607, 0.0908], ["H", "4a", 0.0752, 0.9533, 0.7442], ["H", "4a", 0.1729, 0.5209, 0.1955]], "relaxed_in": "r²SCAN+rVV10", "starting_structure": "a measured one from the Crystallography Open Database"}, "ground_state": {"method": "r²SCAN+rVV10", "program": "dft", "energy_above_hull_meV_per_atom": 21, "magnetic_order": "none"}, "notes_on_the_results": {"notes": ["Its lines under 50 cm⁻¹ aren't counted among the strongest, in the shares or in the efficiencies. They lie close to the laser's own line, and their areas go nearly as the inverse square of an unsure frequency. As calculated, and in percent of the strongest line above 50 cm⁻¹, those areas are 63 at 24 and 30 at 33 cm⁻¹.", "The line at 3265 cm⁻¹ is 95% as strong as the strongest, so a small error could make them change places.", "In the vibration at 78 cm⁻¹, with the largest move of an atom taken as 0.1 Å, the first-order changes of length include −0.12 to +0.12 Å for K–N (2.80 to 3.35 Å long, and changing most at 3.35).", "For the three strongest lines above 50 cm⁻¹, the sites with at least 15% of the kinetic energy are: N2 (24%), K1 (20%) and N3 (20%) in the B3 line at 78 cm⁻¹; H2 (93%) in the A line at 3265 cm⁻¹; H1 (93%) in the A line at 3274 cm⁻¹. An element's sites are numbered in the structure's order."]}, "run_times": {"this_property": ["r²SCAN+rVV10 finite-difference Γ-point phonons with their ground state (40 atoms, 16 k-points): 8.8 min on 16 vCPUs (Intel Xeon).", "r²SCAN DFPT permittivity and Born charges with their ground state (40 atoms, 16 k-points, further k-points of its own for the field's response): 19 s on 16 vCPUs (AMD EPYC).", "r²SCAN DFPT Raman tensors and χ⁽²⁾ with their ground state (40 atoms, 12 k-points, 3×3×3 k-mesh for the density and further k-points of its own for the field's response): 2.4 min on 16 vCPUs (Intel Xeon).", "Together these used 3.1 vCPU-hours."]}}